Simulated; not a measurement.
{"formula": "NaCl", "space_group": "Fm-3m", "property": "surface energy and band edges", "of": {"face": "(2 1 0)", "termination": "half a plane of NaCl, with NaCl at 1.25 Å beneath it as cut"}, "method": {"name": "r²SCAN on a slab, with HSE06 for the band edges that are marked so", "program": "dft", "known_error": "In our tests on ten faces, ionisation energies were on average 0.4 eV off in HSE06 and 0.8 in r²SCAN, and up to 1.1 and 1.7 too low (MgO), and seven faces' affinities 0.3 and 0.4 eV off on average, and up to 0.9 and 1.2; the surface energy is untested."}, "notes": ["The band edges are the crystal's own, and leave out the face's states in the gap.", "The cut leaves half of one plane on each side, and a face that ends in a whole plane can have very different values.", "The cut breaks 17.1 Na–Cl (2.80 Å) bonds per nm², for the two new faces together.", "The slab is bare and stoichiometric. A learned potential (PET-OMat) chose its cut and starting positions, from which r²SCAN relaxed it, with its middle held. A reconstruction may have been missed.", "The remaining notes are on the crystal's structure and ground state.", "The gap of a halide in r²SCAN is typically 25 to 35% too narrow, by our tests."], "caution": "Some of these results are doubtful; see the notes after them.", "values": {"surface_energy_J_per_m2": 0.33, "ionisation_energy_eV": 7.04, "electron_affinity_eV": 1.07, "ionisation_energy_hse06_eV": 7.63, "electron_affinity_hse06_eV": 1.07, "gap_at_face_eV": 5.61, "filled_surface_states_above_valence_top_eV": 0.21, "empty_surface_states_below_conduction_bottom_eV": 0.14, "tensile_surface_stress_averaged_over_directions_N_per_m": 0.3, "outer_atoms_move_out_from_slab_middle_A": {"Cl": 0.04, "Na": -0.11}}, "measured": ["Measured on NaCl (Fm-3m): electron affinity 0.5 eV (single crystal, from Ag vacuum threshold minus Ag contact barrier, internal photoemission threshold).", "Measured on NaCl (Fm-3m): electron affinity 0.8 eV (published photoelectric threshold minus luminescence-excitation gap).", "Measured on NaCl (Fm-3m): ionisation energy 8.54 eV (photoelectric threshold).", "Measured on NaCl (Fm-3m): ionisation energy 9 eV.", "Measured on NaCl (Fm-3m): surface energy 0.3 J/m² (experimental)."], "structure": {"cell": {"a": 5.608}, "sites": [["Na", "4a", 0, 0, 0], ["Cl", "4b", 0.5, 0.5, 0.5]], "relaxed_in": "r²SCAN", "starting_structure": "a measured one from the Crystallography Open Database", "slab": {"atoms": 64, "thickness_A": 20.1, "surface_cell": {"a": 5.61, "b": 12.54, "gamma": 90.0}}}, "ground_state": {"method": "r²SCAN", "program": "dft", "energy_above_hull_meV_per_atom": 0, "magnetic_order": "none"}, "notes_on_the_results": {"notes": ["The lowest of the face's empty states lies only 1.22 eV under the vacuum level, and so may reach well outside the face.", "Another cut of this face gives 0.32 J/m²."]}, "run_times": {"this_property": ["The learned potential PET-OMat, first guess at the structure, which DFT may not use (2 atoms): 7 s on 4 vCPUs (Intel Xeon).", "The learned potential PET-OMat, screening and relaxations of candidate slabs, 3 runs (at most 128 atoms): from 22 s (1 face) to 50 s (7 faces) on 16 vCPUs (AMD EPYC), summing to 1.8 min.", "r²SCAN relaxation in a fixed cell, 3 runs (cell with vacuum): from 9 s (12 atoms, 25 k-points, 2 steps) to 15 s (16 atoms, 15 k-points, 4 steps) on 4 vCPUs (AMD EPYC), summing to 35 s.", "r²SCAN relaxation in a fixed cell, 7 runs (cell with vacuum): from 9 s (22 atoms, 15 k-points, 3 steps) to 23 s (48 atoms, 6 k-points, 4 steps) on 16 vCPUs (AMD EPYC), summing to 1.9 min.", "r²SCAN single point, 16 runs: from 5 s (2 atoms, 324 k-points) to 47 s (32 atoms, 12 k-points, cell with vacuum) on 4 vCPUs (AMD EPYC), summing to 3.6 min.", "r²SCAN single point, 4 runs (cell with vacuum): from 10 s (32 atoms, 16 k-points) to 35 s (48 atoms, 8 k-points) on 16 vCPUs (AMD EPYC), summing to 84 s.", "r²SCAN single point with band energies, 5 runs (cell with vacuum): from 8 s (16 atoms, 36 k-points, bands at 23 k-points) to 47 s (64 atoms, 8 k-points, bands at 18 k-points) on 16 vCPUs (AMD EPYC), summing to 2.1 min.", "r²SCAN single point with band energies, 2 runs (2 atoms, bands at 1 k-point): 3 s (5×5×5 k-mesh) and 5 s (6×6×6 k-mesh) on 4 vCPUs (AMD EPYC).", "HSE06 single point, 6 runs: from 5 s (2 atoms, 5×5×5 k-mesh) to 47 s (48 atoms, 3 k-points, cell with vacuum) on 16 vCPUs (AMD EPYC), summing to 2.7 min.", "Together these used 2.9 vCPU-hours.", "These runs were for 5 cuts of its faces together."]}}